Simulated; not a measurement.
{"material": "amorphous SiO₂/largely crystalline HfO₂ with an oxide layer of 75% Ta and 25% In", "family": "dipole layers between amorphous silica and largely crystalline hafnia", "design": {"dopant": "In", "codopant": "Ta", "share": 75}, "added_cations_1e14_per_cm2": {"In": 1.81, "Ta": 5.44}, "method": "Learned potentials made this structure. NEP89 quenched the two films, and PET-MAD relaxed them, and then, with every mass set to 25 u, melted the middle of the stack at 5000 K, held it at 3200 K for 4.5 ps, cooled it to 1400 K in 9 ps and then to 100 K, and relaxed it. r²SCAN at 500 eV (PAW, Γ point, dipole correction) then relaxed it for up to 12 steps, towards 0.12 eV/Å. Atoms tagged 0 stayed where the potentials put them, and those tagged 2 moved as one body. The undoped stacks' and crystalline oxides' values were calculated beforehand in the DFT code, with the same PAW files. A threshold shift is the vacuum step of a blank, which is the same stack with a layer of HfO₂, less this stack's.", "check_against_measurements": "This method missed its check: for six elements, differences between mean shifts were 0.32 V off, where 0.25 was allowed and predicting no change gives 0.44. That supports a large change's direction, and not its size. The other quantities are unchecked. No measured shift was compared for In.", "limits": "There is no silicon channel, gate metal or fixed charge, and the layer was put at the interface by hand. The potentials have no explicit long-range electrostatics. PET-MAD's energies favour large dipoles more than r²SCAN's do, so it probably exaggerates differences between layers. The slab's free faces can set its gap. The melt's height is fixed by an assumed volume for each oxide, which the added thickness mostly repeats.", "note": "This is one small glass. Its step scatters from glass to glass by 0.6 to 1.2 V, depending on the layer, so only the mean of many is a prediction. A state's shares are as the DFT code divides it among the atoms, and another division would give other shares.", "zero_of_the_shifts": "The blank only adds HfO₂ to HfO₂, which should shift nothing, yet its vacuum step lies 0.26 ± 0.05 V from that of the stack with no layer, for an unknown cause. So the zero of these shifts is unsure by about that much, and those from the blank were mostly more negative than the measured ones. This layer's mean shift is negative from the blank and positive from the stack with no layer, so the calculation doesn't show which way it moves a threshold.", "threshold_shift_of_all_cells_V": {"mean": -0.148, "standard_error": 0.063, "cells": 125, "mean_from_the_stack_with_no_layer": 0.108}, "r2SCAN": {"vacuum_step_hafnia_less_silica_eV": -1.869, "slab_gap_eV": 4.171, "highest_filled_state_shares": {"O": 0.96, "Si": 0.0, "Hf": 0.02, "In": 0.01, "Ta": 0.01}, "lowest_empty_state_shares": {"O": 0.35, "Si": 0.0, "Hf": 0.17, "In": 0.0, "Ta": 0.48}, "threshold_shift_V": 0.487, "largest_force_left_eV_per_angstrom": 0.088, "dopants": {"In": {"effective_coordination_number": 4.95, "oxygen_bond_angstrom": 2.104, "share_of_its_oxygens_on_Si": 0.18, "share_of_its_oxygens_on_Hf": 0.55}, "Ta": {"effective_coordination_number": 5.09, "oxygen_bond_angstrom": 1.943, "share_of_its_oxygens_on_Si": 0.14, "share_of_its_oxygens_on_Hf": 0.61}}, "Si_O_Si_bridges": 45, "oxygens_on_one_Si": 6, "O_O_bonds": 0}, "structure_from_the_learned_potentials": {"cell_angstrom": [10.5, 10.5, 30.0], "elements": "O O O O O O O O Si O Si O O O Si O Si O O Si O Si O O Si Si Si O O O Si O O O Si O Si O O O Si O O O O O O O O Si Si Si Si O Si O O O O Si O O Si O Si O Si O O O Si Si Hf O O Hf Hf O O O O Hf O O O O O Hf O Hf O O O O Hf O O Hf O Hf O Hf O O O O O O Hf O O O O Hf Hf Hf O Hf O O Hf O O O Hf O Hf O O O Hf Hf O O Hf O Hf O O O Hf O Hf O O In O O O O Ta O Ta O O O In O O O O O O Ta Ta O Ta O O Ta", "tags": "00101010110110110010100000011110010101010110100010100010111100111010101121212222121221211112112121121212221122221211212211212212212211211112121111111111111111111111111111", "positions_angstrom": [[5.346, 7.885, 5.723], [6.791, 5.822, 6.124], [9.53, 0.3, 12.414], [0.037, 2.566, 6.939], [6.589, 6.587, 12.179], [3.437, 4.273, 8.358], [8.905, 5.569, 12.46], [1.665, 0.792, 5.971], [3.791, 8.958, 11.532], [7.403, 0.771, 10.981], [1.586, 2.216, 6.733], [7.372, 4.972, 10.24], [0.335, 8.714, 11.395], [2.336, 8.826, 7.47], [8.388, 0.84, 9.638], [1.51, 3.393, 9.894], [7.77, 0.373, 6.572], [4.191, 5.452, 6.1], [6.738, 4.099, 12.632], [1.474, 7.513, 7.946], [2.497, 6.902, 15.632], [8.383, 5.905, 6.393], [7.542, 0.557, 8.168], [5.347, 9.317, 7.92], [9.937, 8.491, 6.183], [5.214, 8.133, 9.034], [2.143, 9.734, 6.109], [0.002, 3.528, 12.03], [5.165, 8.688, 12.309], [3.976, 8.579, 9.952], [10.448, 10.258, 11.154], [5.153, 6.782, 8.119], [8.458, 3.424, 8.259], [2.472, 2.326, 12.768], [2.932, 2.97, 9.173], [3.48, 10.495, 11.833], [5.375, 6.476, 6.522], [7.731, 8.98, 12.241], [8.534, 5.994, 8.019], [2.663, 7.902, 11.972], [9.028, 3.075, 6.761], [7.162, 0.481, 13.84], [9.924, 4.724, 9.874], [8.937, 9.77, 6.273], [0.85, 6.116, 11.801], [9.098, 7.178, 5.647], [3.725, 9.862, 5.668], [1.899, 6.135, 7.166], [9.505, 10.165, 9.808], [8.52, 4.809, 9.129], [6.52, 8.106, 11.677], [2.922, 4.879, 6.927], [5.168, 9.394, 6.291], [10.449, 7.977, 7.638], [7.907, 0.085, 12.43], [0.84, 8.941, 5.404], [6.489, 8.088, 10.042], [9.44, 2.11, 10.016], [2.27, 4.493, 15.991], [0.002, 3.287, 10.412], [6.382, 10.398, 5.858], [2.355, 1.893, 8.12], [1.342, 7.482, 11.134], [3.62, 2.134, 10.371], [6.618, 1.052, 15.312], [8.192, 1.866, 6.064], [2.672, 1.363, 11.534], [2.261, 3.598, 6.136], [1.592, 7.257, 9.541], [8.988, 4.465, 5.909], [10.431, 5.062, 12.591], [7.455, 5.296, 11.823], [3.986, 2.342, 24.17], [1.825, 8.818, 18.98], [2.697, 4.095, 24.54], [2.683, 8.283, 17.131], [1.32, 4.093, 23.071], [0.198, 9.344, 22.774], [7.978, 5.837, 22.58], [7.972, 9.338, 22.579], [4.6, 4.25, 17.257], [3.982, 9.342, 24.171], [4.103, 7.411, 20.345], [5.451, 5.842, 22.773], [5.136, 7.592, 24.592], [1.454, 5.848, 19.099], [2.724, 9.342, 22.588], [5.719, 7.794, 18.879], [4.222, 6.971, 17.503], [0.324, 4.089, 19.112], [6.562, 5.9, 18.998], [7.942, 7.59, 24.532], [4.173, 0.55, 20.801], [6.878, 4.099, 20.922], [1.319, 7.594, 23.072], [1.771, 0.407, 17.542], [2.691, 0.592, 24.542], [3.065, 9.249, 20.492], [9.248, 6.282, 18.715], [3.988, 5.842, 24.168], [6.88, 0.612, 21.005], [6.571, 4.093, 23.066], [4.073, 1.723, 18.532], [10.383, 7.594, 24.596], [5.138, 4.092, 24.593], [2.694, 7.595, 24.544], [8.173, 3.816, 15.058], [4.045, 4.107, 20.158], [9.231, 9.342, 24.163], [2.728, 5.846, 22.587], [0.2, 2.344, 22.774], [5.447, 9.344, 22.776], [1.521, 2.495, 19.075], [9.233, 2.343, 24.164], [0.437, 0.659, 19.019], [8.32, 9.417, 20.504], [5.134, 0.593, 24.595], [2.999, 2.313, 20.402], [7.941, 0.594, 24.528], [10.381, 0.593, 24.592], [8.041, 5.89, 20.455], [9.343, 4.129, 20.438], [7.944, 4.095, 24.541], [4.304, 9.431, 18.694], [6.564, 0.594, 23.063], [7.974, 2.351, 22.58], [5.597, 0.538, 19.346], [0.203, 5.845, 22.779], [10.385, 4.091, 24.594], [0.694, 7.515, 17.282], [1.317, 0.593, 23.07], [9.232, 5.841, 24.166], [1.615, 4.085, 20.986], [6.896, 9.502, 19.075], [6.567, 7.594, 23.062], [1.535, 7.563, 20.974], [2.89, 5.766, 20.544], [9.384, 0.714, 20.579], [7.827, 4.185, 17.588], [2.726, 2.34, 22.588], [0.667, 5.889, 15.953], [5.448, 2.344, 22.775], [8.191, 2.366, 20.436], [6.848, 7.637, 20.852], [9.194, 6.431, 15.802], [5.781, 3.958, 18.872], [9.409, 7.594, 20.758], [0.507, 4.941, 14.1], [4.516, 4.845, 14.382], [7.012, 7.717, 17.319], [6.362, 4.169, 14.473], [3.135, 1.989, 15.526], [9.049, 2.875, 16.516], [10.449, 4.4, 17.149], [9.583, 2.23, 18.48], [10.481, 2.316, 15.509], [1.64, 2.982, 14.482], [6.392, 5.662, 15.761], [1.629, 0.482, 20.726], [5.517, 0.439, 16.339], [7.928, 1.358, 16.224], [3.298, 9.62, 15.9], [1.218, 0.766, 10.975], [0.239, 7.592, 19.283], [3.908, 5.45, 16.066], [5.872, 2.444, 14.865], [3.531, 0.801, 16.769], [6.765, 2.155, 19.015], [9.837, 9.32, 18.98], [7.844, 6.091, 17.006]]}, "structure_after_r2SCAN": {"cell_angstrom": [10.5, 10.5, 30.0], "elements": "O O O O O O O O Si O Si O O O Si O Si O O Si O Si O O Si Si Si O O O Si O O O Si O Si O O O Si O O O O O O O O Si Si Si Si O Si O O O O Si O O Si O Si O Si O O O Si Si Hf O O Hf Hf O O O O Hf O O O O O Hf O Hf O O O O Hf O O Hf O Hf O Hf O O O O O O Hf O O O O Hf Hf Hf O Hf O O Hf O O O Hf O Hf O O O Hf Hf O O Hf O Hf O O O Hf O Hf O O In O O O O Ta O Ta O O O In O O O O O O Ta Ta O Ta O O Ta", "tags": "00101010110110110010100000011110010101010110100010100010111100111010101121212222121221211112112121121212221122221211212211212212212211211112121111111111111111111111111111", "positions_angstrom": [[5.346, 7.885, 5.723], [6.791, 5.822, 6.124], [9.633, 0.165, 12.328], [0.037, 2.566, 6.939], [6.618, 6.456, 12.227], [3.437, 4.273, 8.358], [8.995, 5.518, 12.486], [1.665, 0.792, 5.971], [3.845, 8.892, 11.553], [7.479, 0.621, 10.948], [1.586, 2.216, 6.733], [7.404, 4.98, 10.252], [0.376, 8.6, 11.344], [2.336, 8.826, 7.47], [8.44, 0.759, 9.6], [1.529, 3.357, 9.921], [7.77, 0.373, 6.572], [4.191, 5.452, 6.1], [6.948, 3.885, 12.545], [1.474, 7.513, 7.946], [2.757, 6.588, 15.464], [8.383, 5.905, 6.393], [7.542, 0.557, 8.168], [5.347, 9.317, 7.92], [9.937, 8.491, 6.183], [5.214, 8.133, 9.034], [2.143, 9.734, 6.109], [-0.041, 3.424, 11.973], [5.229, 8.588, 12.308], [3.991, 8.579, 9.962], [10.538, 10.144, 11.056], [5.153, 6.782, 8.119], [8.458, 3.424, 8.259], [2.529, 2.293, 12.591], [2.932, 2.97, 9.173], [3.566, 10.436, 11.857], [5.375, 6.476, 6.522], [7.842, 8.788, 12.144], [8.534, 5.994, 8.019], [2.712, 7.832, 11.98], [9.028, 3.075, 6.761], [7.304, 0.21, 13.771], [9.943, 4.685, 9.838], [8.937, 9.77, 6.273], [0.928, 6.003, 11.758], [9.098, 7.178, 5.647], [3.725, 9.862, 5.668], [1.899, 6.135, 7.166], [9.577, 10.092, 9.72], [8.52, 4.809, 9.129], [6.56, 7.962, 11.665], [2.922, 4.879, 6.927], [5.168, 9.394, 6.291], [10.449, 7.977, 7.638], [8.028, -0.113, 12.344], [0.84, 8.941, 5.404], [6.483, 7.985, 10.038], [9.474, 2.037, 9.945], [2.503, 4.177, 15.887], [-0.002, 3.234, 10.361], [6.382, 10.398, 5.858], [2.355, 1.893, 8.12], [1.408, 7.389, 11.117], [3.682, 2.067, 10.283], [6.878, 0.722, 15.274], [8.192, 1.866, 6.064], [2.754, 1.263, 11.421], [2.261, 3.598, 6.136], [1.652, 7.209, 9.523], [8.988, 4.465, 5.909], [10.512, 4.945, 12.551], [7.546, 5.213, 11.844], [4.369, 1.906, 23.934], [2.144, 8.417, 18.836], [3.08, 3.66, 24.304], [2.958, 8.017, 16.915], [1.704, 3.658, 22.835], [0.582, 8.909, 22.538], [8.362, 5.402, 22.344], [8.356, 8.903, 22.343], [4.823, 3.919, 17.11], [4.366, 8.906, 23.935], [4.443, 6.998, 20.135], [5.835, 5.407, 22.537], [5.52, 7.156, 24.356], [1.767, 5.423, 18.856], [3.108, 8.907, 22.352], [6.019, 7.396, 18.646], [4.479, 6.653, 17.309], [0.695, 3.624, 18.903], [6.856, 5.522, 18.794], [8.326, 7.155, 24.296], [4.551, 0.147, 20.56], [7.242, 3.673, 20.683], [1.703, 7.159, 22.836], [2.124, -0.143, 17.334], [3.075, 0.157, 24.306], [3.442, 8.85, 20.278], [9.505, 5.964, 18.489], [4.372, 5.406, 23.932], [7.244, 0.186, 20.749], [6.955, 3.658, 22.83], [4.381, 1.338, 18.318], [10.766, 7.159, 24.36], [5.522, 3.657, 24.357], [3.078, 7.16, 24.308], [8.438, 3.442, 14.903], [4.403, 3.689, 19.955], [9.614, 8.906, 23.927], [3.112, 5.41, 22.351], [0.584, 1.909, 22.538], [5.83, 8.909, 22.54], [1.869, 2.018, 18.837], [9.616, 1.908, 23.928], [0.768, 0.209, 18.846], [8.648, 8.988, 20.276], [5.518, 0.158, 24.359], [3.369, 1.893, 20.163], [8.325, 0.159, 24.292], [10.765, 0.158, 24.356], [8.376, 5.473, 20.223], [9.698, 3.735, 20.189], [8.328, 3.66, 24.305], [4.613, 9.036, 18.478], [6.948, 0.158, 22.827], [8.358, 1.916, 22.344], [5.951, 0.131, 19.059], [0.587, 5.41, 22.543], [10.769, 3.656, 24.358], [0.973, 7.215, 17.118], [1.701, 0.158, 22.834], [9.616, 5.406, 23.93], [1.976, 3.651, 20.734], [7.227, 9.075, 18.847], [6.95, 7.158, 22.826], [1.884, 7.083, 20.759], [3.235, 5.351, 20.298], [9.75, 0.292, 20.372], [8.088, 3.816, 17.422], [3.11, 1.904, 22.353], [0.922, 5.592, 15.849], [5.832, 1.909, 22.539], [8.546, 1.946, 20.188], [7.21, 7.233, 20.632], [9.466, 6.127, 15.623], [6.119, 3.561, 18.624], [9.768, 7.16, 20.588], [0.704, 4.736, 14.003], [4.741, 4.477, 14.252], [7.269, 7.344, 17.066], [6.596, 3.814, 14.382], [3.35, 1.62, 15.326], [9.326, 2.526, 16.35], [10.68, 4.046, 16.994], [9.911, 1.821, 18.308], [10.758, 1.95, 15.363], [1.863, 2.755, 14.39], [6.644, 5.302, 15.614], [1.993, 0.057, 20.518], [5.844, 0.08, 16.359], [8.234, 0.978, 16.122], [3.705, 9.271, 15.641], [1.326, 0.617, 10.861], [0.579, 7.174, 19.111], [4.158, 5.133, 15.919], [6.101, 2.119, 14.919], [3.82, 0.438, 16.549], [7.101, 1.749, 18.782], [10.16, 8.898, 18.798], [8.147, 5.742, 16.831]]}, "run_times": ["melt and quench of 2 cells with the learned potential PET-MAD, 64 runs (170 atoms): 2,376 to 5,275 s each on 4 vCPUs (AMD EPYC, Intel Xeon).", "r²SCAN relaxation, 128 runs (170 atoms): 103 to 959 s each on 16 vCPUs (AMD EPYC, Intel Xeon).", "HSE06 single point, 4 runs (170 atoms): 453 to 756 s each on 16 vCPUs (AMD EPYC, Intel Xeon)."]}